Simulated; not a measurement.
{"formula": "BaB4O7", "space_group": "Pnma", "property": "effective masses", "method": {"name": "r²SCAN without spin–orbit coupling or phonons, as the bare bands' conductivity masses, averaged over each edge's carriers at 300 K", "program": "The DFT code and BoltzTraP2 26.3.1", "known_error": "We have no test on bands as narrow as its holes', whose masses depend strongly on the functional, and whose real carriers often hop as small polarons, while in our tests the electrons' masses of 12 semiconductors were 8% off HSE06's."}, "notes": ["A carrier's mass is the harmonic mean over directions.", "The distance to the next band is the least at one k-point, among the states within 0.1 eV of the edge.", "Coordinates of k are in the reciprocal axes of the conventional cell.", "The remaining notes are on the crystal's structure and ground state.", "The measured crystal that matches it was made under high pressure, and may be only metastable at normal pressure.", "The gap in r²SCAN is typically 20 to 30% too narrow, by our tests."], "structure": {"cell": {"a": 9.014, "b": 10.997, "c": 4.306}, "sites": [["Ba", "4c", 0.1473, 0.25, 0.2297], ["B", "8d", 0.0894, 0.6264, 0.2062], ["B", "8d", 0.1578, 0.0005, 0.7216], ["O", "4c", 0.3665, 0.25, 0.7861], ["O", "8d", 0.0634, 0.1045, 0.7041], ["O", "8d", 0.1089, 0.6059, 0.8748], ["O", "8d", 0.1957, 0.538, 0.3777]], "relaxed_in": "r²SCAN", "starting_structure": "a measured one from the Crystallography Open Database"}, "values": {"electron_mass_mₑ": 1.9, "electron_masses_by_direction_mₑ": {"along c": 1.6, "along b": 1.7, "along a": 3.2}, "electron_density_of_states_mass_mₑ": 2.5, "effective_density_of_conduction_states_at_300_K_per_cm3": 1e+20, "conduction_bottom_at": "Γ", "distance_to_the_next_conduction_band_eV": 0.01, "hole_mass_mₑ": 4.4, "hole_masses_by_direction_mₑ": {"along b": 2.0, "along c": 6.6, "along a": 41}, "hole_density_of_states_mass_mₑ": 9.7, "effective_density_of_valence_states_at_300_K_per_cm3": 7.6e+20, "valence_top_at": "zone-boundary point k = (0, 0, 0.5)", "distance_to_the_next_valence_band_eV": 0.0}, "ground_state": {"method": "r²SCAN", "program": "dft", "energy_above_hull_meV_per_atom": 0, "magnetic_order": "none"}, "notes_on_the_results": {"notes": ["Two bands meet at the valence top."]}, "run_times": {"this_property": ["r²SCAN single point with band energies, 6 runs (48 atoms, 24 k-points): from 15 s (bands at 32 k-points) to 1.7 min (bands at 121 k-points) on 16 vCPUs (AMD EPYC), summing to 5.8 min.", "r²SCAN single point with band energies (48 atoms, 24 k-points, bands at 2 k-points): 19 s on 4 vCPUs (AMD EPYC).", "BoltzTraP2, band interpolation and Boltzmann transport (48 atoms, 12 bands, 562 irreducible k-points): 16 s on 4 vCPUs (AMD EPYC).", "Together these used 95 vCPU-minutes."]}}